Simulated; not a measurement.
{"formula": "CdSiSb2", "space_group": "I-42d", "property": "band gap's change with temperature", "method": {"name": "the non-adiabatic theory of Allen, Heine and Cardona, with r²SCAN's electrons and harmonic phonons from displaced atoms in a supercell, and a learned potential's thermal expansion", "program": "VASP 6.6.1, with our DFT code for the Born charges, the electronic permittivity and the expansion's effect on the gap; UPET 0.3.1 for the learned potentials; phonopy 4.13.0 to test the phonons; and our own scripts for the force constants, the longest polar waves, Fröhlich's estimate and the expansion", "known_error": "In our tests on tetrahedral group IV, III–V and II–VI semiconductors, 12 slopes near 300 K were typically 12% off measurement, mostly too gentle, and 15 zero-point shifts 40% off (most against the values in Miglio et al., arXiv:2011.12765), mostly too large in size, but other crystals may err far more: in LiH the method missed nearly all of the gap's measured fall from 0 to 300 K."}, "notes": ["Each shift, and each change of the cell, is from the static crystal, whose atoms are at rest. A band edge's shift is positive upward in energy. The edges' wave vectors are the ground state's, and a real or warm crystal may order its valleys otherwise. Excitons, spin–orbit coupling and the phonons' anharmonicity are left out.", "The thermal expansion is by the quasi-harmonic approximation to first order, in the learned potential PET-OMAD, on a structure that the potential relaxed and DFT didn't. Its strains are put on the cell that is given, and DFT gives their effect on the gap.", "Such potentials' expansions are typically 10 to 20% off measurement, and sometimes far more, and they often err on which axis expands more.", "The phonons were calculated in one supercell, of 64 atoms and with one wave vector for its electrons, and interpolated to a mesh of 16×16×16, with a correction for longer polar waves.", "With Sb, spin–orbit coupling can change an edge and its shift.", "The vibrations are calculated without rVV10, in the cell that was relaxed with it.", "Fröhlich's binding, αħω, is what the field of the polar phonons alone would give a carrier at its band edge, and is only for comparison. Its mass is the square of the mean of √m over directions and over the edge's bands, a polar phonon's energy from the edge.", "The gap at 300 K is the ground state's gap without spin–orbit coupling plus the shift, so it has that gap's error.", "The remaining notes are on the crystal's structure and ground state.", "Without spin–orbit coupling, a narrow gap in r²SCAN+rVV10 of a compound of Sb, Te, Hg or Tl can be too wide as well as too narrow.", "With spin–orbit coupling a gap in r²SCAN+rVV10 is usually too narrow, so it needn't be nearer the real one than the gap without."], "values": {"slope_at_300_K_meV_per_K": -0.4, "zero_point_shift_meV": -52, "shift_at_300_K_meV": -139, "change_from_0_to_300_K_meV": -87, "band_gap_at_300_K_in_r²SCAN+rVV10_eV": 0.51, "by_vibrations_at_a_fixed_lattice": {"slope_at_300_K_meV_per_K": -0.17, "zero_point_shift_meV": -22, "shift_at_300_K_meV": -60}, "by_thermal_expansion": {"slope_at_300_K_meV_per_K": -0.23, "zero_point_shift_meV": -30, "shift_at_300_K_meV": -79}, "valence_edge_at_a_fixed_lattice": {"at": "Γ", "slope_at_300_K_meV_per_K": 0.05, "zero_point_shift_meV": 10, "shift_at_300_K_meV": 20}, "conduction_edge_at_a_fixed_lattice": {"at": "Γ", "slope_at_300_K_meV_per_K": -0.12, "zero_point_shift_meV": -12, "shift_at_300_K_meV": -40}, "frohlich_coupling": {"hole": 0.065, "electron": 0.037}, "frohlich_binding_meV": {"hole": 1, "electron": 1}, "frohlich_mass_m_e": {"hole": 0.14, "electron": 0.05}, "mean_electronic_permittivity": 14.6, "mean_static_permittivity": 16.0, "mean_polar_phonon_meV": 19, "mean_phonon_meV": 20, "rms_displacement_along_one_axis_pm": {"Si": {"0 K": 5.1, "300 K": 10.6}, "Cd": {"0 K": 4.7, "300 K": 14.0}, "Sb": {"0 K": 4.0, "300 K": 11.2}}, "volume_change_in_a_learned_potential_percent": {"0 K": 0.4, "300 K": 0.75}, "axes_change_at_300_K_in_a_learned_potential_percent": {"a": 0.83, "c": -0.9}}, "structure": {"cell": {"a": 6.318, "c": 11.984}, "sites": [["Cd", "4a", 0, 0, 0], ["Si", "4b", 0, 0, 0.5], ["Sb", "8d", 0.2788, 0.25, 0.125]], "relaxed_in": "r²SCAN+rVV10", "starting_structure": "a calculated one from the Alexandria database"}, "ground_state": {"method": "r²SCAN+rVV10", "program": "our DFT code", "energy_above_hull_meV_per_atom": 79, "band_gap_eV": 0.65, "band_gap_with_spin_orbit_eV": 0.51, "magnetic_order": "none"}, "notes_on_the_results": {"notes": ["A second learned potential, PET-MAD, gives its own expansion, likewise of a structure that it relaxed, which moves the gap by −22 meV at 0 K and −43 meV at 300 K, with a slope of −0.116 meV/K.", "Halving that mesh moves the shifts at 0 and 300 K by 2 and 1 meV, and the slope by 0.01 meV/K.", "In VASP's runs for the vibrations, the gap between the wave vectors of the ground state's edges is 0.63 eV before any shift."]}, "run_times": {"this_property": ["Our DFT code, r²SCAN single point (8 atoms, 200 k-points): 18 s on 4 vCPUs (AMD EPYC).", "Our DFT code, r²SCAN DFPT permittivity and Born charges with their ground state (8 atoms, 200 k-points, further k-points of its own for the field's response): 52 s on 16 vCPUs (AMD EPYC).", "The learned potential PET-OMAD, relaxation, and quasi-harmonic phonons in supercells (8-atom unit cell): 1.8 min on 4 vCPUs (AMD EPYC).", "Our DFT code, r²SCAN+rVV10 single point, 7 runs (8 atoms, 200 k-points): 6 to 20 s each on 4 vCPUs (AMD EPYC), summing to 95 s.", "Our DFT code, r²SCAN+rVV10 single point with band energies, 7 runs (8 atoms, 5×5×5 k-mesh, bands at 31 k-points): 8 to 20 s each on 4 vCPUs (AMD EPYC), summing to 98 s.", "The learned potential PET-MAD, relaxation, and quasi-harmonic phonons in supercells (8-atom unit cell): 2.5 min on 4 vCPUs (AMD EPYC).", "Our DFT code, r²SCAN+rVV10 single point with band energies (8 atoms, 5×5×5 k-mesh, bands at 5 k-points): 14 s on 4 vCPUs (AMD EPYC)."]}}